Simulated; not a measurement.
{"material": "amorphous La₆₃Ti₃₇ oxide", "nominal_atomic_percent": {"La": 23.46, "O": 62.76, "Ti": 13.78}, "how_its_cells_were_made": "The learned potential PET-MAD-S 1.6 cooled 6 melts of about 102 atoms (starting temperature 3500 to 4200 K) at 76 to 250 K/ps, with its pressure corrected to DFT's, to 45% of their starting temperature, and then to 300 K in a few ps. VASP, in r²SCAN+rVV10 without spin, then relaxed each glass's atoms and volume at 0 K. Springs kept the hot anions from pairing. So fast a quench leaves more disorder than a real glass has, and the composition may really crystallise or unmix.", "cell": "Number 2 of 6. One cell's values scatter about the glass's.", "atoms_in_the_cell": {"La": 24, "O": 64, "Ti": 14}, "structure": {"method": "A learned potential's quench, last relaxed in r²SCAN+rVV10 by our DFT code.", "cubic_cell_side_angstrom": 11.514, "positions_angstrom": {"La": [[1.47, 9.06, 3.36], [2.06, 7.35, 11.37], [10.13, 7.53, 1.18], [4.33, 9.3, 9.42], [2.19, 0.04, 6.61], [5.05, 5.27, 10.76], [0.49, 3.44, 11.26], [5.3, 8.43, 5.15], [0.15, 8.66, 6.85], [0.87, 4.76, 3.19], [6.47, 8.16, 1.67], [9.11, 6.14, 5.46], [9.88, 11.3, 1.89], [2.47, 5.17, 8.55], [7.72, 10.01, 10.21], [7.06, 2.11, 0.68], [9.47, 0.11, 7.21], [9.1, 2.34, 4.47], [3.77, 2.48, 1.39], [6.08, 4.45, 3.74], [1.47, 11.38, 10.83], [6.51, 3.6, 7.51], [3.43, 2.99, 5.47], [6.07, 0.22, 3.73]], "O": [[5.53, 3.95, 1.17], [7.83, 4.14, 5.54], [3.58, 7.04, 9.71], [1.88, 4.79, 5.48], [10.81, 6.32, 7.11], [7.22, 9.36, 3.8], [3.49, 4.74, 3.05], [6.95, 3.79, 10.23], [9.47, 8.67, 5.87], [7.11, 7.18, 6.29], [5.66, 9.84, 0.05], [8.51, 0.38, 11.51], [1.87, 9.6, 5.48], [0.1, 11.0, 7.11], [10.16, 10.71, 9.74], [2.03, 7.09, 7.19], [5.35, 0.59, 1.56], [10.24, 9.04, 3.08], [2.43, 2.08, 10.64], [2.29, 4.98, 10.96], [5.1, 1.59, 10.61], [3.28, 7.4, 4.36], [5.05, 4.39, 5.91], [4.87, 8.13, 7.39], [7.97, 0.97, 2.72], [11.51, 9.22, 0.27], [4.14, 3.68, 9.05], [3.03, 9.65, 11.46], [8.45, 8.9, 0.63], [11.36, 1.71, 9.27], [8.84, 5.34, 8.89], [4.74, 1.72, 7.44], [0.51, 7.15, 4.71], [4.99, 2.34, 3.77], [0.6, 10.98, 2.56], [10.15, 4.53, 3.9], [4.38, 6.91, 0.99], [5.52, 6.75, 3.36], [5.86, 5.58, 8.46], [3.17, 0.0, 8.92], [10.93, 1.73, 3.16], [6.35, 10.68, 8.34], [11.16, 1.03, 0.27], [8.03, 3.58, 2.5], [9.85, 8.15, 8.78], [0.1, 4.46, 8.87], [1.86, 6.87, 2.19], [4.52, 9.66, 2.66], [6.58, 8.04, 9.57], [4.87, 10.86, 5.77], [10.34, 2.31, 6.64], [10.88, 5.09, 1.41], [9.47, 3.05, 11.03], [8.55, 6.47, 3.0], [1.77, 2.56, 7.38], [11.27, 6.9, 10.42], [1.08, 9.19, 9.22], [1.51, 2.87, 1.94], [8.57, 1.32, 8.97], [9.33, 11.21, 4.75], [7.18, 1.03, 6.13], [2.04, 1.26, 4.42], [2.74, 0.32, 1.43], [8.4, 5.67, 0.43]], "Ti": [[5.81, 0.27, 7.04], [4.24, 10.61, 1.15], [3.85, 1.84, 9.43], [0.06, 2.82, 7.87], [10.4, 6.27, 8.82], [3.73, 6.47, 2.67], [1.11, 1.18, 2.86], [11.02, 9.01, 9.98], [8.51, 4.53, 10.53], [6.32, 7.2, 7.96], [9.19, 4.91, 2.3], [2.04, 6.58, 5.5], [9.75, 1.14, 10.33], [9.01, 9.5, 4.37]]}}, "density": {"method": "The volume that VASP's r²SCAN+rVV10 gave after the learned potential's quench.", "known_error": "It was 4% from the measured density (root mean square) in 45 oxide glasses and dense films.", "g_per_cm3": 5.47}, "thermal_conductivity": {"method": "Calculated by the harmonic theory of Allen and Feldman, in r²SCAN+rVV10 without spin, by our plane-wave PAW DFT code. That relaxed the cell's atoms again at its volume, to 0.003 eV/Å, and found its force constants by perturbation theory, at 500 eV and Γ. They were interpolated to 4×4×4 wavevectors, with the long-ranged forces of the Born charges. A mode's diffusivity sums its couplings to the others by the heat flux, and we gave that sum's delta function a Gaussian's standard deviation of 0.91 meV, which is four spacings of the lower half of the modes. The modes have Bose–Einstein statistics, and the structure is frozen at every temperature. Anharmonicity, the long free paths of sound waves, any electrons' heat and a film's interfaces are left out.", "known_error": "It usually reads low, and it failed its check on films. For about 55 bulk oxide glasses at room temperature, it gave a median 0.8 of the measured value, and 0.65 to 1.1 for eight in ten. About a quarter of those were measured as diffusivities, which we multiplied by our own heat capacities. For 19 oxide and nitride films the median was 0.8 too, but that range was 0.5 to 1.6, and it predicted the changes between one laboratory's films no better than assuming none. In–Zn and In–Ga–Zn oxides read 0.45 to 0.75, and no oxide of Hf or Zr could be checked. Other temperatures are nearly unchecked, and the cold values can be much lower still, as Si₃N₄'s was at 100 K.", "cautions": ["Some of these results are doubtful; see the notes after them."], "at_300_k_w_per_m_k": 0.743, "along_x_y_and_z_at_300_k_w_per_m_k": [0.716, 0.775, 0.738], "by_temperature_w_per_m_k": {"100 K": 0.406, "150 K": 0.541, "200 K": 0.634, "250 K": 0.698, "300 K": 0.743, "400 K": 0.799, "500 K": 0.829, "600 K": 0.848}, "notes_on_the_results": {"cautions": ["In this cell, some interpolated modes away from Γ are imaginary, and are left out."]}}, "dielectric_response": {"method": "Perturbation theory in r²SCAN+rVV10 by our DFT code, on a shifted 2×2×2 mesh, with the ions' part from the harmonic modes at Γ. One soft mode can dominate that part in a cell.", "known_error": "These weren't themselves checked against measurements. In 356 oxide cells both constants were a median 2% above those of a method in VASP, whose static constant erred by about 25% against measured oxides. That one was 1.6 to 1.8 times too high for five of nine films with much La or Zr, and only 0.4 to 0.6 of the four highest measured constants, those of Nb₂O₅, SrTa₂O₆, LaLuO₃ and a bismuth borate.", "electronic_dielectric_constant": 4.33, "static_dielectric_constant": 23.5, "mean_born_charges_e": {"La": 4.22, "O": -2.48, "Ti": 4.1}}, "notes_on_the_results": {"remarks": ["1 of the 6 melts showed Bragg peaks at first, and ended amorphous only when cooled again, faster."]}, "run_times": ["r²SCAN+rVV10 relaxation, perturbation theory with a field and Allen–Feldman sums in our DFT code (102 atoms): 770 s on 16 vCPUs (AMD EPYC)."]}